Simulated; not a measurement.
{"formula": "Ti4CBi2", "space_group": "I4/mmm", "property": "orbital make-up of the electronic states", "method": {"name": "r²SCAN, with Löwdin's projections of the states", "program": "our DFT code", "known_error": "In our tests on 61 crystals, our DFT code and VASP agreed within 0.05 eV on a centre and 1 point on a share nine times in ten, but another choice of orbitals often changes a share by 10 to 60% of itself, and typically moves a centre by 0.1 eV, or by 0.3 for an early metal's d and 0.7 for a metal's p."}, "notes": ["Our DFT code projects the states on free atoms' orbitals, made orthogonal by Löwdin's method, and our own script averages over energy, so counts and shares are approximate.", "A shell's centre is the mean energy of the middle 80% of its filled states, over all its element's atoms, and its marks are the means around their 10% and 90% points. Its count includes its share of the bonds, so a formally empty shell has one too.", "Energies are from the Fermi level, and states are counted down to −17 eV. A shell may have gaps between its marks, so its centre is a mean and needn't be a level. Weight in a distant band can pull a mark far out, and the centre too.", "Densities of states are of both spins, and are converged to about 5%, except beside narrow peaks and in dips. Those at the Fermi level are averaged over about 0.1 eV, so beside a steep edge they take in its tail.", "The rest of the states lies in shells that aren't named, such as most elements' outer s, or in no orbital, as between the atoms. Most metals' empty p shells aren't projected on, so their neighbours' counts and shares take in part of that weight.", "These states are calculated without spin–orbit coupling, which would split Bi 6p.", "The remaining notes are on the crystal's structure and ground state.", "r²SCAN can give a metal moments that are too large, or that the real one lacks, and can choose the wrong order."], "structure": {"cell": {"a": 4.257, "c": 14.409}, "sites": [["Ti", "4c", 0, 0.5, 0], ["Ti", "4e", 0, 0, 0.1437], ["C", "2a", 0, 0, 0], ["Bi", "4e", 0, 0, 0.351]], "relaxed_in": "r²SCAN", "starting_structure": "a calculated one from the Alexandria database"}, "values": {"filled_shells": {"Ti 3d": {"electrons_per_atom": 2.9, "centre_eV": -2.04, "lower_mark_eV": -5.9, "upper_mark_eV": -0.3}, "C 2p": {"electrons_per_atom": 3.4, "centre_eV": -4.07, "lower_mark_eV": -5.5, "upper_mark_eV": -2.9}, "Bi 6s": {"electrons_per_atom": 1.7, "centre_eV": -11.77, "lower_mark_eV": -12.4, "upper_mark_eV": -10.1}, "Bi 6p": {"electrons_per_atom": 3.8, "centre_eV": -3.47, "lower_mark_eV": -5.3, "upper_mark_eV": -2.2}}, "states_at_the_fermi_level_per_eV_per_atom": 0.48, "mean_states_per_eV_per_atom_in_ranges_from_the_fermi_level": {"−1.5 to 0 eV": 0.58, "−0.3 to 0 eV": 0.73, "0 to 0.3 eV": 0.68, "0 to 1.5 eV": 1.04}, "shares_at_the_fermi_level_percent": {"Ti 3d": 84, "Bi 6p": 9, "C 2p": 2, "the rest": 4}, "states_at_the_fermi_level_per_eV_per_atom_of_its_element": {"Ti 3d": 0.71, "C 2p": 0.082, "Bi 6s": 0.008, "Bi 6p": 0.15}}, "ground_state": {"method": "r²SCAN", "program": "our DFT code", "energy_above_hull_meV_per_atom": 32, "magnetic_order": "antiferromagnetic"}, "notes_on_the_results": {"notes": ["Within 1.5 eV of the Fermi level the density of states, per eV and atom and averaged over about 0.1 eV, is highest (1.68) at +1.20 eV. Within 1.5 eV of the Fermi level it is lowest (0.037) at −1.45 eV."]}, "run_times": {"this_property": ["Our DFT code, r²SCAN single point with density of states (14 atoms, 294 k-points, 1,584-point k-mesh for the density of states, spin-polarised): 4.6 min on 16 vCPUs (AMD EPYC)."]}}